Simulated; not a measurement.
{"formula": "Zr3Ta3N", "space_group": "Fd-3m", "property": "surface energy and work function", "of": {"face": "(1 1 1)", "terminations": ["3 Zr, with TaN3 at 0.43 Å beneath it as cut", "3 Ta, with 3 Zr at 0.13 Å beneath it as cut"]}, "method": {"name": "r²SCAN on a slab", "program": "dft", "known_error": "In our r²SCAN tests, work functions were 0.2 eV too low on average and up to 0.7 (37 faces of 16 crystals), and five elements' mean surface energies within 21% of measurement; compounds' are untested."}, "notes": ["The surface stress is rough: in our test on one face of a metal, it went from 0.8 to 1.9 N/m with the mesh and the thickness.", "The cut breaks 21.7 Zr–Ta (2.99 to 3.29 Å), 17.4 Zr–Zr (3.29 to 3.37 Å), 4.3 Ta–Ta (2.73 Å) and 4.3 Zr–N (2.35 Å) bonds per nm², for the two new faces together.", "The slab's two sides differ, so its energy and stress are their means, and any pair of numbers is in the order of the terminations.", "The slab is bare and stoichiometric. A learned potential (PET-OMat) chose its cut and starting positions, from which r²SCAN relaxed it, with its middle held. A reconstruction may have been missed, and no other thickness was tried.", "The values leave out spin–orbit coupling."], "structure": {"origin_choice": 2, "cell": {"a": 12.623}, "sites": [["Zr", "48f", 0.4407, 0.125, 0.125], ["Ta", "16c", 0, 0, 0], ["Ta", "32e", 0.2081, 0.2081, 0.2081], ["N", "16d", 0.5, 0.5, 0.5]], "relaxed_in": "r²SCAN", "starting_structure": "a calculated one from the Alexandria database", "slab": {"atoms": 56, "thickness_A": 14.6, "surface_cell": {"a": 8.93, "b": 8.93, "gamma": 120.0}}}, "values": {"mean_surface_energy_J_per_m2": 1.85, "work_function_eV": [3.46, 4.05], "mean_tensile_surface_stress_averaged_over_directions_N_per_m": 2.6, "outer_atoms_move_out_from_slab_middle_A": [{"Zr": -0.18}, {"Ta": 0.13}]}, "ground_state": {"method": "r²SCAN", "program": "dft", "energy_above_hull_meV_per_atom": 85, "magnetic_order": "none"}, "run_times": {"this_property": ["The learned potential PET-OMat, first guess at the structure, which DFT may not use (28 atoms): 8 s on 4 vCPUs (Intel Xeon).", "The learned potential PET-OMat, screening and relaxations of candidate slabs, 3 runs (at most 112 atoms): from 78 s (1 face) to 4.1 min (7 faces) on 16 vCPUs (Intel Xeon), summing to 7.0 min.", "r²SCAN relaxation in a fixed cell, 5 runs (cell with vacuum): from 45 s (56 atoms, 25 k-points, 5 steps) to 5.1 min (84 atoms, 15 k-points, 6 steps) on 16 vCPUs, summing to 11 min.", "r²SCAN single point, 8 runs: from 1.7 min to 3.4 min (both of those: 56 atoms, 49 k-points, cell with vacuum) on 16 vCPUs, summing to 20 min.", "Together these used 10 vCPU-hours.", "These runs were for 5 cuts of its faces together."]}}